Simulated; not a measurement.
{"formula": "YRh2", "space_group": "Fd-3m", "property": "plasma frequency and Fermi velocity", "method": {"name": "r²SCAN", "program": "The DFT code and BoltzTraP2 26.3.1", "known_error": "In our tests on 28 metals, its plasma frequencies missed the measured ones by 13% in the median and were mostly too high, most of all in the magnets Fe and FeSn, at 1.7 and 2.6 times the measured."}, "notes": ["BoltzTraP2 interpolated the bands from 73 irreducible k-points. The sums over the Fermi surface are at 300 K, without spin–orbit coupling. The plasma frequency is Drude's, unscreened. All electrons are taken to have one mean free path λ, which isn't calculated. Correlations that make electrons heavier are left out."], "structure": {"origin_choice": 2, "cell": {"a": 7.499}, "sites": [["Y", "8a", 0.125, 0.125, 0.125], ["Rh", "16d", 0.5, 0.5, 0.5]], "relaxed_in": "r²SCAN", "starting_structure": "a measured one from the Crystallography Open Database"}, "values": {"plasma_frequency_eV": 3.66, "rms_fermi_velocity_1e5_m_per_s": 4.43, "resistivity_times_mean_free_path_1e-16_ohm_m2": 16.6}, "ground_state": {"method": "r²SCAN", "program": "dft", "energy_above_hull_meV_per_atom": 0, "magnetic_order": "none"}, "run_times": {"this_property": ["r²SCAN single point with band energies, 3 runs (6 atoms, 432 k-points): from 3 s (bands at 35 k-points) to 9 s (bands at 320 k-points) on 4 vCPUs (AMD EPYC), summing to 16 s.", "BoltzTraP2, band interpolation and Boltzmann transport, 2 runs (6 atoms, 5 bands): 5 s (35 irreducible k-points) and 5 s (73 irreducible k-points) on 4 vCPUs (Intel Xeon).", "Together these used 1.7 vCPU-minutes."]}}